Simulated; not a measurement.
{"formula": "ZnAs2", "space_group": "P2_1/c", "property": "an insulator's optical gap, which is its quasiparticle gap less the exciton's binding", "method": {"name": "G₀W₀ with the Wannier–Mott model, starting from the crystal as relaxed in r²SCAN", "program": "dft", "as_run": ["Optical gap by G₀W₀, with the Wannier–Mott model in place of the Bethe–Salpeter equation, in the DFT code, from r²SCAN's states on its structure from r²SCAN. Spin–orbit coupling, phonons and the ions' screening are left out."], "by_quantity": ["optical gap: G₀W₀ and the Wannier–Mott model, for the lowest exciton, which may be dark or indirect; with the binding by the Wannier–Mott model"], "in_general": "The lowest singlet exciton's binding energy is taken off G₀W₀'s gap from r²SCAN, which copper can make 1 eV too low. Spin–orbit coupling, phonons and the ions' screening are left out. The result missed 45 measured optical gaps above 3 eV by 0.4 eV on average, against HSE06's 0.8. It was 0.3 eV too high in d⁰ and f⁰ oxides under 5 eV, probably partly because our basis is incomplete, and averaged 0.3 too low above 5 eV. The DFT code calculates the quasiparticle levels and solves the equation. Our own scripts extrapolate both in k-points and basis, subtract the binding from the gap, and use the Wannier–Mott formula for an exciton that is too wide.", "caveats": ["No parameter was fitted to measurement, but r²SCAN is G₀W₀'s usual start here because it came nearest to measured gaps in tests, which may have included this crystal."]}, "notes": ["Optical gap by G₀W₀, with the Wannier–Mott model in place of the Bethe–Salpeter equation, in the DFT code, from r²SCAN's states on its structure from r²SCAN. Spin–orbit coupling, phonons and the ions' screening are left out."], "values": {"optical_gap_by_G₀W₀_and_the_Wannier–Mott_model_in_eV": "0.99 (with the binding by the Wannier–Mott model)", "energy_of_the_lowest_direct_exciton_by_G₀W₀_and_the_Wannier–Mott_model_in_eV": 0.99, "excess_of_the_least_direct_gap_over_the_band_gap_by_G₀W₀_before_the_exciton_in_eV": 0, "binding_energy_of_the_exciton_that_the_optical_gap_counts_in_eV": "0.01 (by the Wannier–Mott model)", "band_gap_by_G₀W₀_before_the_exciton_in_eV": 1.0, "is_found_to_have_a_dark_or_weak_lowest_exciton_with_no_bright_line_within_0.4_eV_(counted_as_no_if_its_brightness_isn't_calculated)": false}, "structure": {"cell": {"a": 9.274, "b": 7.69, "c": 8.015, "beta": 102.48}, "sites": [["Zn", "4e", 0.0817, 0.2493, 0.3946], ["Zn", "4e", 0.3888, 0.6002, 0.2232], ["As", "4e", 0.067, 0.7442, 0.8924], ["As", "4e", 0.2377, 0.5127, 0.4329], ["As", "4e", 0.2434, 0.5082, 0.9364], ["As", "4e", 0.3852, 0.5759, 0.7194]], "relaxed_in": "r²SCAN", "starting_structure": "a measured one from the Crystallography Open Database"}, "notes_on_the_results": {"notes": ["Band gap by G₀W₀: 1.00 eV, direct, at Γ. Other k-points, in another valley or along a flat band, lie so near an edge in energy that whether the gap is direct is too close to tell. Taken at face value, the valence band is 0.04 eV lower at a point near k = (0, 0.4, 0) than at Γ. Here k is in the reciprocal axes of the conventional cell.", "The bands' curvature at r²SCAN's least direct gap suggests an exciton with a radius of 64 Å, too wide for the equation's k-meshes, so the equation wasn't tried. The Wannier–Mott model stands in, with r²SCAN's masses and an electronic permittivity of 11.50 by perturbation theory. It gives a binding energy of 0.01 eV. The exciton's brightness isn't calculated.", "Optical gap: 0.99 eV, with a numerical error of about 0.06 eV."], "on_the_method": {"caveats": ["The bands' curvature at r²SCAN's least direct gap suggests an exciton with a radius of 64 Å, too wide for the equation's k-meshes, so the equation wasn't tried. The Wannier–Mott model stands in, with r²SCAN's masses and an electronic permittivity of 11.50 by perturbation theory. It gives a binding energy of 0.01 eV."], "uncertainty_of_the_calculation": {"optical gap": "0.06 eV"}}}, "run_times": {"this_calculation": ["G₀W₀@r²SCAN quasiparticle energies with their ground state, 2 runs (24 atoms): 32 s (6 k-points, 1,435 bands, 100 eV screening cutoff) and 38 s (1 k-point, 2,886 bands, 165 eV screening cutoff) on 16 vCPUs (AMD EPYC).", "G₀W₀@r²SCAN quasiparticle energies with their ground state, 3 runs (24 atoms): from 37 s (24 k-points, 1,435 bands, 100 eV screening cutoff) to 1.9 min (1 k-point, 5,513 bands, 260 eV screening cutoff) on 60 vCPUs (AMD EPYC), summing to 3.3 min.", "G₀W₀@r²SCAN quasiparticle energies with their ground state, 2 runs (24 atoms, 1 k-point): 16 s (1,435 bands, 100 eV screening cutoff) and 31 s (1,563 bands, 105 eV screening cutoff) on 4 vCPUs (AMD EPYC).", "r²SCAN single point with band energies, 3 runs (24 atoms): from 9 s (40 k-points, bands at 5 k-points) to 37 s (72 k-points, bands at 53 k-points) on 16 vCPUs (AMD EPYC), summing to 62 s.", "r²SCAN DFPT permittivity and Born charges with their ground state (24 atoms, 150 k-points, 1,440-point k-mesh for the field's response in a reduced basis): 21 min on 32 vCPUs (AMD EPYC).", "Together these used 15 vCPU-hours."]}}